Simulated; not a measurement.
{"formula": "Ta2RuSi2", "space_group": "P4/mbm", "property": "Bader charges", "method": {"name": "r²SCAN, with Bader's analysis of the density", "program": "our DFT code", "known_error": "In our tests on over 100 crystals, our DFT code's and VASP's mean charges of an element differed by 0.01 e in the median, and by about 0.3 e at most, in perchlorates, where our DFT code's match a calculation with all the electrons."}, "notes": ["A Bader charge is not an oxidation state: in a salt it's usually smaller, and in an alloy it also counts how the atoms share the space.", "Our own script averages the atoms' charges, and gives any maximum of the density on a bond between two like atoms of a non-metal or metalloid to those atoms.", "Electrons between the atoms, as in an electride, count as an atom's unless the density has a maximum there.", "The values leave out spin–orbit coupling."], "structure": {"cell": {"a": 6.058, "c": 4.071}, "sites": [["Ta", "4g", 0.1604, 0.6604, 0], ["Ru", "2b", 0, 0, 0.5], ["Si", "4h", 0.362, 0.862, 0.5]], "relaxed_in": "r²SCAN", "starting_structure": "a calculated one from the Alexandria database"}, "values": {"mean_charges_e": {"Ta": 1.1, "Ru": -1.36, "Si": -0.42}, "mean_basin_volumes_Å3": {"Ta": 14.5, "Ru": 18.9, "Si": 13.4}}, "ground_state": {"method": "r²SCAN", "program": "our DFT code", "energy_above_hull_meV_per_atom": 72, "magnetic_order": "none"}, "run_times": {"this_property": ["Our DFT code, r²SCAN single point with Bader charges (10 atoms, 588 k-points): 46 s on 4 vCPUs (AMD EPYC)."]}}